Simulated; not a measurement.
{"formula": "NiTeS", "space_group": "Pmn2_1", "property": "relaxed structure and formation energy", "method": {"name": "r²SCAN", "program": "dft", "known_error": "On compounds other than oxides and halides in our tests, it missed measured formation enthalpies by 0.06 eV per atom and volumes by 1.6% on average. Its competing phases and elements may have used any of our builds. Put on one zero, their energies agreed within 0.13 meV per atom in nine of ten, but about one magnetic run in fifty ended in another state."}, "notes": ["A learned potential took the relaxation's first steps, and DFT finished it. No distortion of lower symmetry was looked for, except any that an order of spins or orbitals brings, so the crystal may be unstable against one.", "The values with spin–orbit coupling rest on a further run, with no atom moved and the spins started along c. All the others leave it out.", "The hull is built from a list of measured and predicted phases of these elements, in the same method. Most of those were relaxed by a learned potential and then loosely by DFT, which in a few left the potential's cell as it was.", "In our tests the cohesive energies of 22 transition metals missed by 0.4 eV per atom on average, and a compound carries its elements' errors in proportion.", "Our list of phases has no other structure of this formula, so none was compared.", "A non-collinear magnetic order, of which none was calculated, may be lower.", "Its gap is called direct or indirect in the zone of the magnetic cell, which is twice as large as the crystal's primitive cell and folds its bands.", "r²SCAN's large moments can open a gap in a chalcogenide or pnictide of Fe, Co or Ni that is really a metal, as FeSe is, though a real gap may also be over twice as wide.", "r²SCAN can choose the wrong magnetic order, or give one to a crystal that really has none."], "caution": "Some of these results are doubtful; see the notes after them.", "structure": {"cell": {"a": 3.787, "b": 5.052, "c": 6.106}, "sites": [["Ni", "2a", 0, 0.2177, 0], ["Te", "2a", 0, 0.4459, 0.3837], ["S", "2a", 0, 0.0524, 0.6228]], "relaxed_in": "r²SCAN", "before_relaxation": {"source": "a calculated one from the Alexandria database", "space_group": "Pmn2_1", "cell": {"a": 3.728, "b": 4.992, "c": 6.068}, "sites": [["Ni", "2a", 0, 0.2084, 0], ["Te", "2a", 0, 0.461, 0.3776], ["S", "2a", 0, 0.0376, 0.6304]]}}, "values": {"formation_energy_eV_per_atom": -0.227, "energy_above_hull_meV_per_atom": 112, "cohesive_energy_eV_per_atom": 3.52, "band_gap_eV": 0.13, "gap_is_direct": false, "least_direct_gap_eV": 0.34, "density_g_per_cm3": 6.21, "volume_Å3_per_atom": 19.47, "magnetic_order": "antiferromagnetic", "kind_of_order_is_decided_in_this_method": true, "net_moment_μB_per_formula_unit": 0.0, "formation_energy_with_spin_orbit_eV_per_atom": -0.224, "band_gap_with_spin_orbit_eV": 0.1, "dimensions_of_bonding": 3, "is_polar": true, "nearest_neighbours_Å": {"Ni–S": 2.45, "Te–S": 2.47}, "neighbours": {"Ni": "3 S at 2.45 Å and 3 Te (1 at 2.61 and 2 at 2.64 Å) [NiS₃Te₃ octahedron, angles 84 to 101°]", "Te": "1 S at 2.47 Å and 3 Ni (1 at 2.61 and 2 at 2.64 Å)", "S": "3 Ni at 2.45 Å and 1 Te at 2.47 Å"}, "shortest_distances_of_other_pairs_Å": {"Ni–Ni": 3.79}, "lowest_mixture_of_other_formulas": [{"formula": "Ni3S4", "space_group": "Fd-3m", "share_of_atoms": 0.583, "formation_energy_eV_per_atom": -0.484, "structure_is_from": "the Materials Project"}, {"formula": "NiTe2", "space_group": "P-3m1", "share_of_atoms": 0.25, "formation_energy_eV_per_atom": -0.225, "structure_is_from": "the Materials Project"}, {"formula": "Te", "share_of_atoms": 0.167}], "energy_above_that_mixture_meV_per_atom": 112}, "notes_on_the_results": {"notes": ["Through its 3 S, Ni shares corners with 6 Ni (Ni–S–Ni 101 to 119°). That count leaves out Te.", "The formation energy is relative to ferromagnetic fcc Ni, trigonal Te and orthorhombic S₈.", "In its magnetic order, a distortion strains the crystal by up to 0.8% and shifts atoms by up to 0.06 Å, which is averaged out in the structure that is given.", "Spin–orbit coupling changes the gap by at most a third, and on average narrows the direct gaps by under a third of the least one, so the bands are taken not to be inverted by it."]}, "run_times": {"relaxation_and_ground_state": ["The learned potential PET-OMat, first guess at the structure, which DFT may not use (6 atoms): 7 s on 4 vCPUs (AMD EPYC).", "r²SCAN single point, 25 runs: from 12 s (6 atoms, 288 k-points, light settings) to 58 s (6 atoms, 756 k-points, spin-polarised) on 4 vCPUs (Intel Xeon), summing to 11 min.", "r²SCAN single point, 15 runs (spin-polarised): from 9 s (12 atoms, 144 k-points, light settings) to 53 s (12 atoms, 392 k-points) on 16 vCPUs (Intel Xeon), summing to 5.4 min.", "r²SCAN relaxation (6 atoms, 320 k-points, 6 steps): 51 s on 4 vCPUs (Intel Xeon).", "r²SCAN relaxation, 6 runs (spin-polarised): from 23 s (6 atoms, 320 k-points, 6 steps) to 83 s (6 atoms, 320 k-points, 11 steps) on 16 vCPUs (Intel Xeon), summing to 4.8 min.", "r²SCAN single point with band energies, 4 runs (12 atoms, 160 k-points, spin-polarised): from 25 s (bands at 35 k-points) to 60 s (bands at 170 k-points) on 16 vCPUs (Intel Xeon), summing to 2.6 min.", "r²SCAN single point with band energies (12 atoms, 48 k-points, bands at 17 k-points, spin-polarised): 37 s on 4 vCPUs (Intel Xeon).", "r²SCAN+SOC single point with band energies, 2 runs (12 atoms, 48 k-points): 32 s (bands at 17 k-points) and 43 s (with a search for the band edges over many further k-points) on 16 vCPUs (Intel Xeon).", "Together these used 4.6 vCPU-hours."]}}